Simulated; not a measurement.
{"material": "Sr(111) on N-ended Ti₃AlN(001) (antiperovskite structure)", "family": "metal films on conducting carbides and nitrides", "design": {"metal": "Sr(111)", "substrate": "Ti3AlN(001):N"}, "interface": "Sr(111) on N-ended Ti₃AlN(001) (antiperovskite structure)", "metal_structure": "fcc", "model": "A clean film on a clean face, at 0 K. It is strained to a common cell with at least six of its atoms to a layer, and never to a smaller one or a multiple of that, even where the two lattices match, so it usually meets the face at many different sites. The work of adhesion is the work to part them, or twice the metal's surface energy if that is less. The contact angle follows from it by the Young–Dupré equation.", "method": "r²SCAN+rVV10 with PAW at 450 eV, in the DFT code. The learned potential PET-MAD searched for the face's reconstruction and the film's placing, and DFT relaxed the lowest that it found, with the ceramic's lower half held and the film's outer layers rigid. There is no dipole correction. Each material's crystal and surface energy, and an insulator's band edges, were calculated once beforehand, and aren't among this design's timed runs.", "check_against_measurements": {"summary": "The work of adhesion was compared with published wetting, mostly read at second hand (Samsonov 1980, Xiao 1996, Nicholas 1998, Frage 2002, and others). Nearly all is of liquid drops, whose works were divided by 0.78, the median ratio of the liquids' measured tensions to the calculated surface energies. Only six pairs on these crystals were scored, too few for a verdict. Changes between Ag, Cu, Co and Ni on TiN were 0.89 J/m² off, against 1.68 for predicting none. The one change of substrate was 2.7 J/m² off, against a single doubtful angle for Co on ZrN, so the least change is supported only for a change of metal. On TiN and TiC, Ag, Cu, Co and Sn came out 0.5 to 1.2 J/m² too high. Pairs that reacted in the laboratory or were disputed were left out, though some are allowed here, such as Co on TiC. The angle was not scored, and the height is unchecked. Those six are all on the rock salt structure. Two that were found later, Cu on Mo₂C and Ag on Ti₂SnC, were missed by 0.1 and 0.2 J/m². The second was calculated to wet fully, so its value is just twice silver's surface energy. The other structures are unchecked, as are films of Sb, Bi and compounds.", "properties": {"work of adhesion": {"bar": "missed, with an error in a change of 1.30 J/m² where at most 0.45 was allowed, on 4 independent changes where 8 were needed", "least_change_taken_as_resolved": "1.5 J/m²"}}}, "known_limit": "The work to part is the strained film's, while the metal's surface energy is the unstrained one. The contact angle, the cap on the work of adhesion and any interface energy therefore mix the two, and may be biased where the strain changes the film's area by over 5%, as it does in this cell. The size of that bias wasn't calculated.", "warnings": ["This face's ending names its highest atoms, or an ionic crystal's highest cation, which needn't make up its whole outer plane.", "To fit the cell, the film is strained by over 7% in one direction, far more than a thick film would hold. The work to part is that strained film's, while the metal's surface energy, which sets the contact angle and caps the work of adhesion, is the unstrained one."], "caution": "Some of these results are doubtful; see the notes after them.", "work_of_adhesion_J_per_m2": 0.86, "work_to_part_J_per_m2": 1.37, "work_to_part_before_sides_relax_J_per_m2": 1.59, "work_to_part_by_PET_MAD_J_per_m2": 1.11, "given_back_as_sides_relax_J_per_m2": {"film": 0.13, "ceramic": 0.09}, "contact_angle_degrees": 0, "metal_surface_energy_J_per_m2": 0.43, "ceramic_surface_energy_mean_of_both_faces_J_per_m2": 2.02, "first_layer_above_highest_ceramic_atom_angstrom": 2.53, "first_layer_to_nearest_ceramic_atom": {"Sr–Ti": {"least_angstrom": 3.2, "mean_angstrom": 3.31, "film_atoms": 9, "film_atoms_near_the_least": 8, "near_means_within_angstrom": 0.35}, "Sr–Al": {"least_angstrom": 5.05, "mean_angstrom": 5.21, "film_atoms": 9, "film_atoms_near_the_least": 9, "near_means_within_angstrom": 0.35}, "Sr–N": {"least_angstrom": 2.6, "mean_angstrom": 2.85, "film_atoms": 9, "film_atoms_near_the_least": 8, "near_means_within_angstrom": 0.35}}, "in_the_top_angstrom_of_a_cell_of_the_bare_face": "1 N and 2 Ti", "area_angstrom2": 134.8, "film_principal_strains": [0.0418, -0.0977], "angle_as_laid_between_film_shortest_in_plane_bond_and_face_shortest_repeat_degrees": 18.4, "k_mesh": [3, 2, 1], "crystals": ["Ti₃AlN is indexed in Pm-3m, with a = 4.105 Å, as DFT relaxed it. It started from the Materials Project's entry mp-10675, which PET-MAD relaxed first."], "structure_relaxed_by_PET_MAD": {"cell_angstrom": [[-8.209, 8.209, 0.0], [-4.105, -12.314, 0.0], [0.0, 0.0, 30.542]], "elements": ["Ti", "Ti", "Ti", "Ti", "Ti", "Ti", "Ti", "Ti", "Al", "Al", "Al", "Al", "Al", "Al", "Al", "Al", "Ti", "Ti", "Ti", "Ti", "Ti", "Ti", "Ti", "Ti", "Ti", "Ti", "Ti", "Ti", "Ti", "Ti", "Ti", "Ti", "N", "N", "N", "N", "N", "N", "N", "N", "Ti", "Ti", "Ti", "Ti", "Ti", "Ti", "Ti", "Ti", "Al", "Al", "Al", "Al", "Al", "Al", "Al", "Al", "Ti", "Ti", "Ti", "Ti", "Ti", "Ti", "Ti", "Ti", "Ti", "Ti", "Ti", "Ti", "Ti", "Ti", "Ti", "Ti", "N", "N", "N", "N", "N", "N", "N", "N", "Sr", "Sr", "Sr", "Sr", "Sr", "Sr", "Sr", "Sr", "Sr", "Sr", "Sr", "Sr", "Sr", "Sr", "Sr", "Sr", "Sr", "Sr", "Sr", "Sr", "Sr", "Sr", "Sr", "Sr", "Sr", "Sr", "Sr", "Sr", "Sr", "Sr", "Sr", "Sr", "Sr", "Sr", "Sr", "Sr"], "positions_angstrom": [[-6.157, -2.052, 5.5], [-6.157, 2.053, 5.5], [-10.262, -6.157, 5.5], [-2.052, -6.157, 5.5], [-2.052, -2.052, 5.5], [-6.157, -10.261, 5.5], [-6.157, -6.157, 5.5], [-10.262, -2.052, 5.5], [-8.209, -4.104, 5.521], [-8.209, 0.001, 5.521], [-8.209, 4.105, 5.521], [-4.104, -8.209, 5.521], [-4.104, -4.104, 5.521], [-4.104, 0.001, 5.521], [-8.209, -8.209, 5.521], [-4.104, -12.314, 5.521], [-6.157, -4.105, 7.528], [-6.157, 0.0, 7.528], [-6.157, 4.105, 7.528], [-10.262, -0.0, 7.528], [-2.052, -4.105, 7.528], [-2.052, 0.0, 7.528], [-6.157, -8.209, 7.528], [-10.262, -4.105, 7.528], [-8.209, -2.052, 7.528], [-8.209, 2.052, 7.528], [-8.209, 6.157, 7.528], [-4.105, -6.157, 7.528], [-4.105, -2.052, 7.528], [-4.105, 2.052, 7.528], [-8.209, -6.157, 7.528], [-4.105, -10.262, 7.528], [-6.157, -2.052, 7.528], [-6.157, 2.052, 7.528], [-6.157, 6.157, 7.528], [-2.052, -6.157, 7.528], [-2.052, -2.052, 7.528], [-2.052, 2.052, 7.528], [-6.157, -6.157, 7.528], [-10.262, -2.052, 7.528], [-6.143, -2.041, 9.58], [-6.142, 2.053, 9.595], [-6.191, 6.196, 9.626], [-2.083, -6.19, 9.583], [-1.971, -1.954, 9.612], [-2.006, 2.025, 9.649], [-6.146, -6.172, 9.605], [-10.348, -2.109, 9.63], [-8.224, -4.124, 9.599], [-8.205, 0.012, 9.552], [-8.187, 4.124, 9.58], [-4.119, -8.231, 9.642], [-4.122, -4.119, 9.544], [-4.078, 0.026, 9.612], [-4.093, 4.105, 9.635], [0.002, 0.013, 9.726], [-6.139, -4.044, 11.478], [-6.172, -0.034, 11.482], [-6.173, 4.061, 11.517], [-10.209, -0.026, 11.416], [-2.068, -4.094, 11.288], [-2.094, -0.003, 11.735], [-6.146, -8.17, 11.59], [-10.234, -4.122, 11.694], [-8.202, -2.035, 11.329], [-8.268, 2.057, 11.446], [-8.206, 6.107, 11.694], [-4.062, -6.128, 11.541], [-4.066, -2.088, 11.347], [-4.148, 2.042, 11.556], [-8.178, -6.14, 11.545], [-4.096, -10.234, 11.78], [-6.135, -2.038, 11.826], [-6.215, 2.018, 11.798], [-10.234, -6.199, 11.834], [-10.262, 2.075, 11.833], [-2.069, -2.105, 11.878], [-6.19, -10.23, 11.879], [-6.124, -6.099, 11.805], [-10.196, -2.041, 11.9], [-15.132, -12.113, 14.519], [-12.481, -4.139, 14.726], [-20.825, -6.686, 14.356], [-14.011, -8.169, 14.326], [-18.071, 1.515, 14.412], [-18.257, -9.797, 14.391], [-19.042, -2.405, 14.391], [-15.008, -1.506, 14.471], [-16.849, -5.553, 14.363], [-17.865, -11.87, 18.079], [-15.2, -3.717, 18.039], [-15.166, -14.574, 18.071], [-16.539, -7.793, 17.997], [-12.414, -6.446, 18.106], [-20.66, -9.106, 18.001], [-13.74, -10.459, 18.074], [-17.82, -0.896, 18.082], [-19.292, -5.011, 17.953], [-16.31, 0.658, 21.54], [-17.679, -3.447, 21.54], [-13.574, -2.078, 21.54], [-19.047, -7.552, 21.54], [-14.942, -6.183, 21.54], [-10.838, -4.815, 21.54], [-16.31, -10.288, 21.54], [-12.206, -8.92, 21.54], [-13.574, -13.024, 21.54], [-15.854, -12.568, 25.042], [-13.118, -4.359, 25.042], [-21.327, -7.096, 25.042], [-14.486, -8.464, 25.042], [-18.591, 1.114, 25.042], [-18.591, -9.832, 25.042], [-19.959, -2.991, 25.042], [-15.854, -1.622, 25.042], [-17.223, -5.727, 25.042]]}, "structure_relaxed_by_DFT": {"cell_angstrom": [[-8.209, 8.209, 0.0], [-4.105, -12.314, 0.0], [0.0, 0.0, 30.542]], "elements": ["Ti", "Ti", "Ti", "Ti", "Ti", "Ti", "Ti", "Ti", "Al", "Al", "Al", "Al", "Al", "Al", "Al", "Al", "Ti", "Ti", "Ti", "Ti", "Ti", "Ti", "Ti", "Ti", "Ti", "Ti", "Ti", "Ti", "Ti", "Ti", "Ti", "Ti", "N", "N", "N", "N", "N", "N", "N", "N", "Ti", "Ti", "Ti", "Ti", "Ti", "Ti", "Ti", "Ti", "Al", "Al", "Al", "Al", "Al", "Al", "Al", "Al", "Ti", "Ti", "Ti", "Ti", "Ti", "Ti", "Ti", "Ti", "Ti", "Ti", "Ti", "Ti", "Ti", "Ti", "Ti", "Ti", "N", "N", "N", "N", "N", "N", "N", "N", "Sr", "Sr", "Sr", "Sr", "Sr", "Sr", "Sr", "Sr", "Sr", "Sr", "Sr", "Sr", "Sr", "Sr", "Sr", "Sr", "Sr", "Sr", "Sr", "Sr", "Sr", "Sr", "Sr", "Sr", "Sr", "Sr", "Sr", "Sr", "Sr", "Sr", "Sr", "Sr", "Sr", "Sr", "Sr", "Sr"], "positions_angstrom": [[-6.157, -2.052, 5.5], [-6.157, 2.053, 5.5], [-10.262, -6.157, 5.5], [-2.052, -6.157, 5.5], [-2.052, -2.052, 5.5], [-6.157, -10.261, 5.5], [-6.157, -6.157, 5.5], [-10.262, -2.052, 5.5], [-8.209, -4.104, 5.521], [-8.209, 0.001, 5.521], [-8.209, 4.105, 5.521], [-4.104, -8.209, 5.521], [-4.104, -4.104, 5.521], [-4.104, 0.001, 5.521], [-8.209, -8.209, 5.521], [-4.104, -12.314, 5.521], [-6.157, -4.105, 7.528], [-6.157, 0.0, 7.528], [-6.157, 4.105, 7.528], [-10.262, 0.0, 7.528], [-2.052, -4.105, 7.528], [-2.052, 0.0, 7.528], [-6.157, -8.209, 7.528], [-10.262, -4.105, 7.528], [-8.209, -2.052, 7.528], [-8.209, 2.052, 7.528], [-8.209, 6.157, 7.528], [-4.105, -6.157, 7.528], [-4.105, -2.052, 7.528], [-4.105, 2.052, 7.528], [-8.209, -6.157, 7.528], [-4.105, -10.262, 7.528], [-6.157, -2.052, 7.528], [-6.157, 2.052, 7.528], [-6.157, 6.157, 7.528], [-2.052, -6.157, 7.528], [-2.052, -2.052, 7.528], [-2.052, 2.052, 7.528], [-6.157, -6.157, 7.528], [-10.262, -2.052, 7.528], [-6.145, -2.031, 9.54], [-6.16, 2.039, 9.548], [-6.265, 6.253, 9.579], [-2.082, -6.175, 9.542], [-1.94, -1.938, 9.584], [-1.941, 1.947, 9.612], [-6.139, -6.162, 9.547], [-10.389, -2.156, 9.587], [-8.236, -4.107, 9.547], [-8.22, -0.01, 9.514], [-8.209, 4.126, 9.545], [-4.12, -8.257, 9.578], [-4.097, -4.102, 9.511], [-4.056, 0.013, 9.571], [-4.101, 4.096, 9.551], [-0.003, 0.0, 9.688], [-6.144, -4.035, 11.337], [-6.173, 0.012, 11.378], [-6.184, 4.075, 11.373], [-10.246, -0.052, 11.321], [-2.058, -4.146, 11.288], [-2.092, -0.024, 11.783], [-6.149, -8.184, 11.414], [-10.222, -4.137, 11.69], [-8.174, -2.044, 11.298], [-8.29, 2.037, 11.339], [-8.186, 6.119, 11.714], [-4.117, -6.139, 11.403], [-4.044, -2.074, 11.304], [-4.138, 2.04, 11.394], [-8.199, -6.146, 11.358], [-4.078, -10.233, 11.804], [-6.09, -2.007, 11.738], [-6.232, 2.04, 11.736], [-10.235, -6.197, 11.774], [-10.314, 1.986, 11.758], [-2.026, -2.114, 11.807], [-6.175, -10.25, 11.845], [-6.163, -6.09, 11.722], [-10.204, -2.081, 11.813], [-15.12, -11.34, 14.348], [-12.518, -3.943, 14.816], [-21.437, -6.415, 14.351], [-14.152, -7.361, 14.352], [-18.158, 1.651, 14.336], [-18.534, -9.615, 14.263], [-19.22, -2.118, 14.298], [-15.078, -1.436, 14.348], [-17.513, -5.56, 14.265], [-17.941, -11.868, 17.828], [-15.293, -3.862, 17.809], [-15.232, -14.473, 17.996], [-16.612, -7.873, 17.768], [-12.39, -6.465, 17.99], [-20.729, -9.041, 17.837], [-13.721, -10.412, 17.937], [-17.788, -0.91, 17.908], [-19.359, -5.023, 17.875], [-16.31, 0.642, 21.382], [-17.678, -3.462, 21.382], [-13.574, -2.094, 21.382], [-19.047, -7.567, 21.382], [-14.942, -6.199, 21.382], [-10.837, -4.831, 21.382], [-16.31, -10.304, 21.382], [-12.206, -8.935, 21.382], [-13.574, -13.04, 21.382], [-15.854, -12.584, 24.884], [-13.118, -4.375, 24.884], [-21.327, -7.111, 24.884], [-14.486, -8.479, 24.884], [-18.591, 1.098, 24.884], [-18.591, -9.848, 24.884], [-19.959, -3.006, 24.884], [-15.854, -1.638, 24.884], [-17.222, -5.743, 24.884]]}, "work_of_adhesion_is_capped": "The calculated work to part is larger than the metal's own work of cohesion, so the work of adhesion is the latter. The work to part is the interface's, and a margin of under about 0.1 J/m² doesn't settle which would break first.", "notes_on_the_results": {"warnings": ["The first layer's atoms have moved sideways against one another by 0.5 Å in rms, so that layer has turned or rearranged under the rest of the film, and the results are for that structure. In PET-MAD this placing takes 1.11 J/m² to part, against a median of 1.10 for all 16."]}, "run_times": ["search of a film's placings with PET-MAD (116 atoms): 184 s on 16 vCPUs (AMD EPYC).", "r²SCAN+rVV10 relaxation of a slab, 5 runs (36 to 116 atoms): 29 to 1,077 s each on 16 vCPUs (AMD EPYC, Intel Xeon)."]}